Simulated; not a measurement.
{"formula": "Sr2GaNbO6", "space_group": "C2/m", "property": "relaxed structure and formation energy", "method": {"name": "r²SCAN", "program": "dft", "known_error": "On oxides and halides in our tests, it missed measured formation enthalpies by 0.07 eV per atom and volumes by 1% on average. Its competing phases and elements may have used any of our builds. Put on one zero, their energies agreed within 0.13 meV per atom in nine of ten, but about one magnetic run in fifty ended in another state."}, "notes": ["A learned potential took the relaxation's first steps, and DFT finished it. No distortion of lower symmetry was looked for, except any that an order of spins or orbitals brings, so the crystal may be unstable against one.", "The hull is built from a list of measured and predicted phases of these elements, in the same method. Most of those were relaxed by a learned potential and then loosely by DFT, which in a few left the potential's cell as it was.", "In our tests the cohesive energies of 22 transition metals missed by 0.4 eV per atom on average, and a compound carries its elements' errors in proportion.", "A label such as O1 counts that element's sites, in the structure's order.", "In a wide-gap oxide of Ti, V, Nb, Ta, Mo or W, the gap in r²SCAN is typically 0 to 15% below the measured edge of absorption, by our tests."], "structure": {"cell": {"a": 9.652, "b": 5.574, "c": 5.593, "beta": 125.4}, "sites": [["Sr", "4i", 0.2503, 0, 0.7516], ["Ga", "2a", 0, 0, 0], ["Nb", "2d", 0, 0.5, 0.5], ["O", "4i", 0.2499, 0, 0.2887], ["O", "8j", 0.0199, 0.2498, 0.7699]], "relaxed_in": "r²SCAN", "before_relaxation": {"source": "a calculated one from the Alexandria database", "space_group": "P2_1/c", "cell": {"a": 5.666, "b": 5.646, "c": 9.779, "beta": 125.39}, "sites": [["Sr", "4e", 0.2472, 0.0076, 0.7496], ["Ga", "2a", 0, 0, 0], ["Nb", "2d", 0.5, 0, 0.5], ["O", "4e", 0.214, 0.2391, 0.4753], ["O", "4e", 0.2362, 0.7383, 0.4751], ["O", "4e", 0.2977, 0.0029, 0.2498]]}}, "values": {"formation_energy_eV_per_atom": -2.976, "energy_above_hull_meV_per_atom": 0, "cohesive_energy_eV_per_atom": 5.97, "band_gap_eV": 3.9, "gap_is_direct": true, "least_direct_gap_eV": 3.9, "density_g_per_cm3": 5.87, "volume_Å3_per_atom": 12.26, "magnetic_order": "none", "dimensions_of_bonding": 3, "is_polar": false, "nearest_neighbours_Å": {"Ga–O": 1.98, "Nb–O": 1.98, "Sr–O": 2.59}, "neighbours": {"Sr": "12 O at 2.59 to 3.01 Å [SrO₁₂ cuboctahedron]", "Ga": "6 O at 1.98 Å [GaO₆ octahedron]", "Nb": "6 O at 1.98 Å [NbO₆ octahedron]", "O1": "1 Ga at 1.98 Å, 1 Nb at 1.98 Å (Ga–O–Nb 167°) and 4 Sr (1 at 2.59, 2 at 2.80 and 1 at 3.01 Å)", "O2": "1 Ga at 1.98 Å, 1 Nb at 1.98 Å (Ga–O–Nb 171°) and 4 Sr (1 at 2.67, 1 at 2.68 and 2 at 2.90 Å)"}, "shortest_distances_of_other_pairs_Å": {"Sr–Ga": 3.41, "Sr–Nb": 3.41, "Sr–Sr": 3.93, "Ga–Nb": 3.93}, "lowest_mixture_of_other_formulas": [{"formula": "Sr5Nb4O15", "space_group": "P-3c1", "share_of_atoms": 0.6, "formation_energy_eV_per_atom": -3.215, "structure_is_from": "the Materials Project"}, {"formula": "Sr3Ga4O9", "space_group": "P-1", "share_of_atoms": 0.4, "formation_energy_eV_per_atom": -2.548, "structure_is_from": "the Materials Project"}], "energy_above_that_mixture_meV_per_atom": -28}, "measured": ["Measured on Sr2GaNbO6 (I4/m): band gap 3.8 eV (powder, diffuse reflectance)."], "notes_on_the_results": {"notes": ["The crystal's relaxation began in space group P2_1/c with 20 atoms in the primitive cell, and ended within 0.03 Å of the higher symmetry of space group C2/m.", "Through its 12 O, Sr shares faces with 6 Sr, 4 Ga and 4 Nb, and corners with 12 Sr. Through its 6 O, Ga shares faces with 8 Sr, and corners with 6 Nb. Through its 6 O, Nb shares faces with 8 Sr, and corners with 6 Ga.", "The formation energy is relative to fcc Sr (ferromagnetic in r²SCAN, unlike the real metal; the moments lower that metal by about 8 meV per Sr atom), α-Ga, bcc Nb and O₂ molecules.", "Another structure of this formula, one from our own calculations in space group R-3, is level with the crystal, and has nearly the same volume.", "No moments survive from a start with parallel spins.", "The band gap is direct, at Γ."]}, "run_times": {"relaxation_and_ground_state": ["The learned potential PET-MAD, first guess at the structure, which DFT may not use (20 atoms): 16 s on 4 vCPUs (AMD EPYC).", "r²SCAN single point, 3 runs: from 9 s (10 atoms, 4×4×4 k-mesh, spin-polarised) to 19 s (20 atoms, 36 k-points, spin-polarised) on 4 vCPUs (AMD EPYC), summing to 41 s.", "r²SCAN relaxation, 2 runs (20 atoms): 10 s (36 k-points, 7 steps) and 17 s (150 k-points, 2 steps) on 16 vCPUs (AMD EPYC).", "r²SCAN relaxation (10 atoms, 4×4×4 k-mesh, 2 steps): 10 s on 4 vCPUs (AMD EPYC).", "r²SCAN single point with band energies, 2 runs (10 atoms, 4×4×4 k-mesh): 10 s (bands at 35 k-points) and 24 s (bands at 142 k-points) on 4 vCPUs (AMD EPYC).", "Together these used 14 vCPU-minutes."]}}